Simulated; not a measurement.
{"film": "amorphous In–Si oxide (In:Si = 5:1)", "defect": "one added H", "series": "Added H atoms in amorphous In–Si oxide (In:Si = 5:1), from site to site", "method": "Plane-wave PAW DFT in our DFT code, at the one k-point (¼, ¼, ¼) and at the film's own fixed lattice. r²SCAN found the structures, with the middle of a smooth cutoff at 330 eV in the searches and then at 540 eV. HSE06, DD-PBE0 and HISS are single points at those structures, at 510 eV. DD-PBE0 has 1/ε∞ = 0.274 of exact exchange, by the film's calculated ε∞, and HISS is a double range-separated hybrid. An even number of electrons was relaxed without spin, and then tested for a lower magnetic state in r²SCAN, but in the hybrids only at saddles with a narrow gap. \"HSE06, relaxed\" is no single point, but has each structure converged again in HSE06. At each charge DFT relaxed starting structures about the site, and for a full shell that stayed there a learned potential proposed more. The lowest form at the site was taken, which needn't be the lowest in the cell. Where hops were searched, it then settled, step by step, into any lower minimum that it reaches with its electrons kept, either over less than 0.2 eV or, if that minimum is no hop away, by a way no higher than its lowest hop. Values are for the settled form unless they say otherwise. H was searched throughout one sphere, of radius 3.5 Å about an O, so its forms lie at different places. At +1 it's a hydroxyl. At −1 it was searched as H⁻ on metal, and separately as a hydroxyl beside two electrons that metals trap within 4.2 Å of the H, and a level takes the lower of those in each method unless it says otherwise. That second search mostly began by drawing two metals together as the O between them made way, or by making room for a lone pair on any Sn, Sb or Ge. It had no learned potential, hops or settling, so how fast its form arises is unknown, and charge 0 wasn't started from it. A formation energy has the Fermi level at the conduction edge, counts O from ½O₂ and H from ½H₂ at rest, and has Kumagai and Oba's correction for a charge's images. A level (q/q′) is the Fermi level at which those charges tie. Levels are counted from the same method's conduction edge in the perfect cell, with its atoms at rest, so a negative one is in the gap and a positive one in the band. That edge is at Γ, from a 2×2×2 mesh. Electrons that spread over more than a quarter of the atoms are the band's, and give no value. Atoms' shares and charges, lengths and harmonic wavenumbers are r²SCAN's. A free energy adds the ideal gas and three modes for each atom that comes or goes, and no other change in the film's vibrations or edges. To see whether the glass itself had relaxed, each full shell's form was undone, with any missing O put back in the best of up to 25 holes. A form one hop away wasn't, and may include such a gain. It's the end of one of the lowest few hops, and others may end lower. A metal counts as bonded to O and to H within 2.65 and 2.45 Å for In and 2.15 and 1.95 Å for Si. A bond to O is broken or made if it passes that by 0.15 Å on both sides. Coordinates are in Å from the O, the vacant site, the H or the middle of two H.", "film's_making": "The film is modelled by 6 cubic and periodic cells of 155 atoms, with no surface and no hydrogen of their own. They're fully oxidised (In at +3, Si at +4), so no cation dopes them, and they have no carriers. A learned potential cooled each from a melt, at 30 K/ps from 1,900 to 700 K, at no pressure. Its cations began mixed at random, and cells so small can't show whether they would separate. r²SCAN relaxed the cells to zero pressure, though a cube keeps a shear stress, mostly of 1 to 2 GPa, and aged them: it put a vacancy (neutral, and +2) or a proton at each O, or a hydride beside each metal atom, relaxed, undid that and relaxed again, and kept forms that were over 0.04 eV lower with no O–O or metal–metal bond. A wider search can still find lower ones. A sputtered or ALD film isn't made so, and its structure may differ.", "known_errors": "A random sample of defects was repeated, across some tens of amorphous oxides of In or Sn with various other cations. At the same structures, 34 r²SCAN levels differed in VASP by 0.03 eV, and 70 formation energies by 0.05 (root mean squares; 2 and 4% of the gap). From each method's conduction edge, 136 levels lay on average 0.53 eV higher in r²SCAN than in the RPA with G₀W₀'s edge, and 0.38 higher in HSE06 (20 and 14% of G₀W₀'s gap). DD-PBE0's and HISS's differed from the RPA's by 2 and 4% of it (root mean squares), though their gaps are 19 and 23% wider. None of those was a one-electron level, or that of a hydroxyl's own search. At 16 sites in ten oxides with other cations than In, Ga and Zn, about 50% more starts were added to r²SCAN's search for a hydroxyl at −1. Fourteen kept their energy within 0.05 eV. One came out 0.09 eV higher, and one 0.74 lower, which lowers its level by about a third of r²SCAN's gap. The following tests are of the same methods in amorphous In–Ga–Zn oxides. At 34 sites r²SCAN's search was repeated with twice the effort and another seed. Of their 60 forms, 49 kept their energy within 0.05 eV. Seven came out lower, by up to 0.4 eV (about 30% of r²SCAN's gap), and four higher, by up to 0.75. Forms in five compositions were relaxed again in cells eight times as large, in r²SCAN at the lower cutoff and with no new search. Some bare vacancies then gave their electrons to the band, and fell by 0.4 to 1.5 eV (30% of r²SCAN's gap or more), so the small cell can hold forms that a film wouldn't. They were all three neutral ones whose filled level lay within 0.3 eV of the conduction edge, three of 13 from there to 0.7, and seven of nine at +1 within 0.6, but none of 13 deeper forms. With electrons kept at the defect, 39 levels moved by 0.05 eV (root mean square; 4% of that gap), and 81 formation energies by 0.06, but 20 others, in which more than five atoms move over 0.5 Å, by 0.18 (15%). Those tests were made before the hydroxyl was searched at −1. With about twice the starts its energy stayed within 0.05 eV at 17 of 24 sites, fell at six, by up to 0.3 eV (about 25% of r²SCAN's gap), and rose at one, by 0.4. A site then also starts from the whole cell's other minima, which lowered about one in eight, by a median of 0.3 eV and up to 1.2. Others may be missed by as much. In cells eight times as large, 20 forms with two electrons trapped beside one H were relaxed again too. Five of the nine whose filled level lay over r²SCAN's conduction edge or within 0.3 eV of it gave them to the band, but none of 11 deeper ones. With their electrons kept, their levels moved by 0.05 eV (root mean square; 3% of r²SCAN's gap). With the hydroxyl, 13 r²SCAN levels differed in VASP by 0.02 eV (2% of the gap), and 11 lay on average 0.57 eV over the RPA's, HSE06's 0.36 over, DD-PBE0's 0.04 under and HISS's 0.06 over (19, 12, 1 and 2% of G₀W₀'s gap). The correction for images puts its whole charge at the H, which by a model of two point charges lowers its level by about 0.02 eV.", "lab_check": "Nothing that this method gives for defects in this film has been checked against measurements. Against six measured amorphous oxides with Sn or Mg, HSE06's gaps were on average 31% too narrow, and HISS's and DD-PBE0's 12 and 15% off (root mean squares). What follows is of the same method in oxides of In, Ga and Zn alone. We found no measured thermodynamic level or formation energy of this defect in an amorphous film, so those and their trends with composition are unchecked. r²SCAN and HSE06 make H a shallow donor in crystalline ZnO, In₂O₃ and β-Ga₂O₃, as H or muonium is observed to be, while DD-PBE0 and HISS put its (+1/−1) level 0.3 eV under β-Ga₂O₃'s conduction edge. In dense amorphous InGaZnO₄ each method makes the lowest H⁺ stabler than the lowest H⁻ up to the conduction edge, in all eight cells, and in HSE06 no neutral atom was stable at any of 58 sites, as measured carriers and muons imply. A hydroxyl beside two trapped electrons, which was searched after that check, is stabler than the cell's lowest H⁺ at the edge in one of them in DD-PBE0 and HISS, and in none in r²SCAN or HSE06. With no bar set, H⁻'s filled level there (at the 50 or so sites where it stood out from the valence band) was on average 27% shallower in HSE06 than a measured state that grows with H but may be OH's, and 3 to 6% deeper in HISS and DD-PBE0. Five of hydrogen's harmonic wavenumbers in crystalline ZnO and In₂O₃ were 5.3% from measured ones in r²SCAN (root mean square, with the stretches' anharmonicity taken out), which just misses our bar of 5%. HSE06's gap of amorphous InGaZnO₄ is 21% under measured ones, and DD-PBE0's and HISS's are 8 to 9% over.", "cell": {"atoms": "In50 Si10 O95", "side_Å": 12.62, "film's_density_g/cm³": 6.14}, "site": "cell 6, site 103, an O that was chosen at random, apart from its cell's others", "cell's_gap_eV": {"r²SCAN": 1.28, "HSE06": 2.3, "DD-PBE0": 3.24, "HISS": 3.28, "HSE06, relaxed": 2.37}, "calculated_static_permittivity_in_the_correction": 13.7, "charges": [{"charge": "+1", "starting_structures": "56, of which 12 went to another place or bonding", "hydrogen_is": "a hydroxyl", "hydrogen": [{"nearest_O_Å": 0.994, "next_O_Å": 1.74, "between_those_O_Å": 2.73, "nearest_O's_metals": "In at 2.12 Å (5 O), In at 2.17 Å (6 O)", "Bader_charge_e": 0.62}], "from_the_chosen_site_Å": 2.98, "film's_change": {"furthest_move": "O by 0.95 Å", "move_over_0.5_Å": "2 O and 1 In", "bonds_broken": "3 In–O", "bonds_made": "2 In–O"}, "atoms_within_3.5_Å_xyz": "H 0.00 0.00 0.00; O -0.99 -0.05 0.05; O 1.72 0.26 0.05; In -1.41 -0.53 -2.02; O 0.36 0.73 -2.43; In -1.60 1.43 1.44; In 1.74 0.81 1.97; O -0.36 -2.40 1.63; In 2.40 1.12 -1.74; O -1.35 2.91 -0.03; O 0.17 2.23 2.36; O -0.43 -2.52 -2.02; In 3.10 -1.50 0.14", "H's_wavenumbers_cm⁻¹": [3155, 1288, 768], "formation_energy_eV": {"r²SCAN": -1.62, "HSE06": -1.57, "DD-PBE0": -1.2, "HISS": -1.32, "HSE06, relaxed": -1.55}, "of_which_the_images'_correction_in_r²SCAN_eV": 0.08, "to_add_for_a_free_energy_eV": {"for its H, against 0.05 bar of H₂": {"100 °C": 0.44}}}, {"charge": "0", "searched_without": "any start from the hydroxyl beside trapped electrons, which with one electron may be a form too, and the lowest", "starting_structures": "2, of which 2 gave electrons to the conduction band", "no_form": "r²SCAN found none here, and the hybrids weren't tried."}, {"charge": "−1", "searched_as": "H⁻ on metal", "starting_structures": "45, of which 2 went to another place or bonding and 12 gave electrons to the conduction band", "hydrogen_is": "H on metal", "hydrogen": [{"nearest_O_Å": 2.222, "its_metals": "In at 1.70 Å (3 O)", "Bader_charge_e": -0.33}], "from_the_chosen_site_Å": 2.97, "film's_change": {"furthest_move": "O by 0.92 Å", "move_over_0.5_Å": "3 O and 2 In", "bonds_broken": "6 In–O", "bonds_made": "4 In–O"}, "atoms_within_3.5_Å_xyz": "H 0.00 0.00 0.00; In -0.08 1.66 -0.35; O 0.95 -1.68 -1.10; In 0.69 -2.17 0.96; O -2.18 -0.93 -1.19; O -2.32 0.21 1.35; O -0.17 2.09 1.71; Si -2.54 -1.14 0.38; O 0.83 -0.83 2.61; O -1.54 -2.29 0.97; In -0.85 0.30 2.83; In -0.36 -1.44 -2.62; O -0.07 0.70 -3.03; O 1.59 2.47 -1.39; O 2.88 -1.72 0.84", "H's_wavenumbers_cm⁻¹": [1856, 614, 506], "highest_filled_Kohn–Sham_level_with_over_8%_on_H,_where_near_or_over_the_valence_edge_eV": {"r²SCAN": -1.09, "HSE06": -1.94, "DD-PBE0": -2.83, "HISS": -2.74, "HSE06, relaxed": -2.06}, "formation_energy_eV": {"r²SCAN": 1.18, "HSE06": 0.99, "DD-PBE0": 0.57, "HISS": 0.53, "HSE06, relaxed": 0.92}, "of_which_the_images'_correction_in_r²SCAN_eV": 0.1, "to_add_for_a_free_energy_eV": {"for its H, against 0.05 bar of H₂": {"100 °C": 0.3}}}, {"charge": "−1", "searched_as": "a hydroxyl beside two trapped electrons", "starting_structures": "94, of which 60 gave electrons to the conduction band, 7 trapped their charge elsewhere in the film and 7 went to another place or bonding", "hydrogen_is": "a hydroxyl", "hydrogen": [{"nearest_O_Å": 0.98, "next_O_Å": 1.97, "between_those_O_Å": 2.86, "nearest_O's_metals": "In at 2.18 Å (6 O), In at 2.42 Å (5 O), In at 2.49 Å (3 O)", "Bader_charge_e": 0.59}], "trapped_electrons": {"of_the_highest_filled_level": "In with 3 O has 36% (and gains 0.91 e)"}, "from_the_chosen_site_Å": 2.61, "film's_change": {"furthest_move": "In by 1.82 Å", "move_over_0.5_Å": "1 In and 2 O", "bonds_broken": "2 In–O", "bonds_made": "1 In–O"}, "atoms_within_3.5_Å_xyz": "H 0.00 0.00 0.00; O -0.96 0.17 -0.03; O 1.85 0.67 0.00; In -1.32 -0.25 -2.14; O -0.23 -2.05 1.51; In -0.39 2.59 0.07; O 0.52 1.04 -2.54; In -1.93 -1.00 1.86; In 1.80 1.12 1.97; O -0.35 -2.22 -2.08; In -0.44 -3.30 -0.18; O 1.78 -2.81 -0.26; In 3.20 -1.11 0.07; In 2.53 1.52 -1.81; O 0.37 2.68 2.21", "H's_wavenumbers_cm⁻¹": [3479, 1090, 772], "trapped_electrons'_Kohn–Sham_level_eV": {"r²SCAN": -0.32, "HSE06": -0.84, "DD-PBE0": -1.66, "HISS": -1.32, "HSE06, relaxed": -0.97}, "formation_energy_eV": {"r²SCAN": -0.15, "HSE06": -0.44, "DD-PBE0": -0.84, "HISS": -0.78, "HSE06, relaxed": -0.49}, "of_which_the_images'_correction_in_r²SCAN_eV": 0.07, "to_add_for_a_free_energy_eV": {"for its H, against 0.05 bar of H₂": {"100 °C": 0.45}}, "relaxed_at_+1,_in_r²SCAN_at_the_lower_cutoff": {"over_the_form_given_at_+1_eV": 0.83, "film's_furthest_atom_from_its_first_place_Å": 1.54}}], "level_(+1/−1)_from_the_conduction_edge_eV": {"r²SCAN": 0.73, "HSE06": 0.57, "DD-PBE0": 0.18, "HISS": 0.27, "HSE06, relaxed": 0.53}, "that_level_with_each_form_at_−1_eV": {"searched as H⁻ on metal": {"r²SCAN": 1.4, "HSE06": 1.28, "DD-PBE0": 0.88, "HISS": 0.92, "HSE06, relaxed": 1.24}, "searched as a hydroxyl beside two trapped electrons": {"r²SCAN": 0.73, "HSE06": 0.57, "DD-PBE0": 0.18, "HISS": 0.27, "HSE06, relaxed": 0.53}}, "stable_charge_at_the_conduction_edge,_before_any_hop": {"r²SCAN": "+1", "HSE06": "+1", "DD-PBE0": "+1", "HISS": "+1", "HSE06, relaxed": "+1"}, "those_methods_agree_on_it": true, "notes": ["At charge +1, the film doesn't go back once the defect is undone, but in r²SCAN stays 0.06 eV over where it began.", "In the second form at −1, the film doesn't go back once the defect is undone, but in r²SCAN stays 0.19 eV over where it began."], "note_on_the_runs": "A run of rough relaxations has up to four, with the time of all and the steps of the longest.", "run_times": ["rough r²SCAN relaxations of a search, in our DFT code, 59 runs (155 to 156 atoms): 65 to 1,982 s each on 4 vCPUs (AMD EPYC, Intel Xeon).", "relaxations with a learned potential, and not DFT, 2 runs (156 atoms): 6 s each on one shared H100.", "r²SCAN relaxation and single point, in our DFT code, 6 runs (155 to 156 atoms): 135 to 326 s each on 8 vCPUs (AMD EPYC, Intel Xeon).", "single points in HSE06, DD-PBE0, HISS, with the search for lower states, in our DFT code, 4 runs (155 to 156 atoms): 37 to 70 s each on one H100.", "HSE06 relaxation and single point, in our DFT code, 4 runs (155 to 156 atoms): 22 to 33 s each on one H100.", "r²SCAN force constants by finite differences, in our DFT code, 3 runs (156 atoms): 458 to 702 s each on 8 vCPUs (Intel Xeon).", "the molecule H₂ in each method, in our DFT code (2 atoms): 158 s on 8 vCPUs (AMD EPYC).", "single points in r²SCAN, HSE06, DD-PBE0, HISS, with the search for lower states, in our DFT code (155 atoms): 106 s on one H100.", "single points in HSE06, with the search for lower states, in our DFT code (155 atoms): 36 s on one H100."]}